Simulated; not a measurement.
{"formula": "BaSrTi2O6", "space_group": "I4mm", "property": "electronic permittivity and Born charges", "method": {"name": "HSE06 perturbation theory, with the ions held, on the structure from r²SCAN", "program": "dft", "known_error": "In our tests of HSE06 on 19 crystals without moments, the electronic permittivity was typically 2% from the measured one, and at worst 35% too low."}, "notes": ["The indices and the reflectance, at normal incidence, hold well below the gap and above the vibrations, and the polarisability is by Clausius and Mossotti's relation. A single permittivity is a mean over directions, and the single index and the reflectance follow from the mean electronic permittivity. The principal indices are listed lowest first, and the birefringence is their spread.", "Tensors have x along a and y in the plane of a and b, and a Born tensor is that of the atom at its site's listed position, with a row for each direction of the field. An element's sites are numbered in the structure's order.", "The remaining notes are on the crystal's structure and ground state.", "The gap in r²SCAN is typically 20 to 30% too narrow, by our tests."], "caution": "Some of these results are doubtful; see the notes after them.", "structure": {"cell": {"a": 5.574, "c": 8.021}, "sites": [["Ba", "2a", 0, 0, 0], ["Sr", "2a", 0, 0, 0.4944], ["Ti", "4b", 0, 0.5, 0.2428], ["O", "4b", 0, 0.5, 0.0125], ["O", "8c", 0.2489, 0.2489, 0.2593]], "relaxed_in": "r²SCAN", "starting_structure": "an ordered model of a disordered alloy, made by putting other elements into a structure from the Materials Project or the Crystallography Open Database and relaxing it with the learned potential PET-OMat"}, "values": {"electronic_permittivity": 5.0, "refractive_index": 2.24, "principal_refractive_indices": [2.19, 2.26, 2.26], "birefringence": 0.07, "reflectance_below_the_gap": 0.146, "electronic_polarisability_Å3_per_formula_unit": 17.0, "electronic_permittivity_tensor": [[5.11, 0, 0], [0, 5.11, 0], [0, 0, 4.8]], "born_charges_e": [{"site": "Ba", "mean": 2.74, "tensor": [[2.71, 0, 0], [0, 2.71, 0], [0, 0, 2.79]]}, {"site": "Sr", "mean": 2.57, "tensor": [[2.54, 0, 0], [0, 2.54, 0], [0, 0, 2.61]]}, {"site": "Ti", "mean": 6.42, "tensor": [[6.64, 0, 0], [0, 6.74, 0], [0, 0, 5.88]]}, {"site": "O1", "mean": -2.87, "tensor": [[-1.81, 0, 0], [0, -2.03, 0], [0, 0, -4.77]]}, {"site": "O2", "mean": -3.1, "tensor": [[-3.7, 1.69, -0.07], [1.69, -3.7, -0.07], [-0.07, -0.07, -1.9]]}]}, "measured": ["Measured on Ba0.5Sr0.5TiO3 (alloy, Pm-3m): electronic permittivity 5.48 (298 K, square of refractive index, film deposited at 50% OMR, refractive index squared).", "Measured on Ba0.5Sr0.5TiO3 (alloy, Pm-3m): electronic permittivity 5.72 (298 K, square of refractive index, film deposited at 40% OMR, refractive index squared).", "Measured on Ba0.5Sr0.5TiO3 (alloy, Pm-3m): electronic permittivity 5.37 (298 K, square of refractive index, film deposited at 0% OMR, refractive index squared).", "Measured on Ba0.5Sr0.5TiO3 (alloy, Pm-3m): refractive index 2.37 (film, at 600 nm, 298 K)."], "ground_state": {"method": "r²SCAN", "program": "dft", "energy_above_hull_meV_per_atom": 10, "magnetic_order": "none"}, "notes_on_the_results": {"notes": ["The structure's stability wasn't tested in HSE06. In r²SCAN a vibration at Γ is imaginary, at 93i cm⁻¹."]}, "run_times": {"this_property": ["HSE06 single point (10 atoms, 75 k-points): 11 s on 16 vCPUs (AMD EPYC).", "HSE06 DFPT permittivity and Born charges with their ground state (10 atoms, 75 k-points, 144-point k-mesh for the field's response in a reduced basis, 3×3×3 k-mesh for the exact exchange in that response): 16 min on 32 vCPUs (AMD EPYC).", "Together these used 8.8 vCPU-hours."]}}